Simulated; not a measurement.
{"formula": "SrCF", "space_group": "C2/m", "property": "Seebeck coefficient against doping and temperature", "of": {"carriers": "holes"}, "method": {"name": "Boltzmann equation at a constant relaxation time, on HSE06's bands with spin–orbit coupling, as our own script fitted them to its levels and r²SCAN's", "program": "The DFT code and BoltzTraP2 26.3.1", "known_error": "In our only tests with gaps over 1 eV in r²SCAN, on three oxides and TiCoSb, whose gaps reach 2.2 eV, it fell short of all 14 measured coefficients, typically by a third."}, "notes": ["BoltzTraP2 interpolated the bands from 311 k-points that symmetry leaves distinct, and misses further points near the edges by about 1 meV.", "Each mass is that of one parabolic band with as many holes and the same conductivity or Seebeck coefficient.", "The values without an axis are for grains of all orientations side by side. In so low a symmetry the axes are the conductivity's principal ones, which are found anew at each doping and temperature.", "While one sign of carrier conducts, the coefficient depends on how the relaxation time changes with energy, and not on its length. The second set of values has scattering in proportion to the density of states, which in doped crystals missed measurements by more, nearly always falling short, and sometimes had the wrong sign.", "Doping only moves the Fermi level in the static crystal's bands, which is crude at 10²¹ per cm³. Phonon drag and polarons are left out, and whether the crystal can be so doped or so heated isn't calculated.", "The remaining notes are on the crystal's structure and ground state.", "The gap in r²SCAN is typically 20 to 30% too narrow, by our tests."], "caution": "Some of these results are doubtful; see the notes after them.", "values": {"net_doping_per_cm3": [1e+18, 1e+19, 1e+20, 1e+21], "seebeck_coefficient_microvolt_per_K": {"300 K": [809, 610, 412, 216], "600 K": [851, 653, 454, 254], "900 K": [870, 672, 473, 273]}, "seebeck_coefficient_with_scattering_by_density_of_states_microvolt_per_K": {"300 K": [790, 592, 394, 203], "600 K": [849, 651, 453, 255], "900 K": [885, 687, 489, 291]}, "seebeck_coefficient_by_axis_microvolt_per_K": {"best conducting": {"300 K": [833, 635, 436, 239], "600 K": [865, 667, 468, 267], "900 K": [878, 680, 481, 280]}, "second": {"300 K": [795, 597, 398, 200], "600 K": [835, 636, 438, 238], "900 K": [857, 659, 461, 261]}, "third": {"300 K": [740, 542, 343, 147], "600 K": [808, 610, 412, 215], "900 K": [849, 651, 453, 256]}}, "conductivity_over_relaxation_time_1e18_per_ohm_m_s": {"300 K": [0.0017, 0.017, 0.17, 1.7], "600 K": [0.0015, 0.015, 0.15, 1.4], "900 K": [0.0013, 0.013, 0.12, 1.2]}, "conductivity_over_relaxation_time_by_axis_1e18_per_ohm_m_s": {"best conducting": {"300 K": [0.0026, 0.026, 0.26, 2.6], "600 K": [0.0026, 0.026, 0.26, 2.6], "900 K": [0.0023, 0.023, 0.23, 2.3]}, "second": {"300 K": [0.0021, 0.021, 0.21, 2.0], "600 K": [0.0016, 0.016, 0.16, 1.5], "900 K": [0.0013, 0.013, 0.13, 1.2]}, "third": {"300 K": [0.00049, 0.0049, 0.048, 0.39], "600 K": [0.00026, 0.0026, 0.026, 0.23], "900 K": [0.00019, 0.0019, 0.019, 0.18]}}, "fermi_level_below_the_valence_band_top_eV": {"300 K": [-0.19, -0.13, -0.07, 0.0], "600 K": [-0.42, -0.3, -0.18, -0.05], "900 K": [-0.66, -0.48, -0.3, -0.12]}, "conductivity_mass_in_electron_masses": {"300 K": [16, 16, 16, 17], "600 K": [19, 19, 19, 19], "900 K": [22, 22, 23, 23]}, "seebeck_mass_in_electron_masses": {"300 K": [12, 12, 11, 11], "600 K": [8.0, 8.0, 7.9, 7.6], "900 K": [6.1, 6.2, 6.1, 5.9]}, "highest_power_factor_over_relaxation_time_1e10_W_per_m_K2_s": {"300 K": 7.9, "600 K": 9.3, "900 K": 9.1}, "doping_at_that_power_factor_per_cm3": {"300 K": 1e+21, "600 K": 1e+21, "900 K": 1e+21}, "seebeck_coefficient_at_that_power_factor_microvolt_per_K": {"300 K": 216, "600 K": 254, "900 K": 273}, "gap_of_these_bands_eV": 5.02}, "structure": {"cell": {"a": 7.198, "b": 4.097, "c": 7.235, "beta": 95.52}, "sites": [["Sr", "4i", 0.1469, 0, 0.2676], ["C", "4i", 0.453, 0, 0.0682], ["F", "4i", 0.1775, 0, 0.613]], "relaxed_in": "r²SCAN", "starting_structure": "a calculated one from the Alexandria database"}, "ground_state": {"method": "r²SCAN", "program": "dft", "energy_above_hull_meV_per_atom": 16, "magnetic_order": "none"}, "notes_on_the_results": {"notes": ["The holes are so heavy that they may hop rather than move in bands, which the calculation assumes.", "The bands are r²SCAN's, corrected by a fit to HSE06's own levels at 86 k-points. Near the edges the fit misses a point that is left out of it by about 11 meV, on average.", "The bands have a gap of 5.02 eV, against a gap of 3.97 eV in r²SCAN with spin–orbit coupling.", "Within 0.3 eV of their top, the valence bands have maxima at the zone-boundary point k = (1, 0, −0.5) (one valley). Here k is in the reciprocal axes of the conventional cell. Valleys with a barrier of under 15 meV between them count as one.", "The highest power factor is sought among the dopings of 10¹⁷ to 10²¹ per cm³ that give the coefficient the carriers' own sign, and leave the Fermi level within 0.5 eV of the gap. At 300, 600 and 900 K it is still rising at one of those limits."]}, "run_times": {"this_property": ["r²SCAN+SOC single point with band energies, 3 runs (6 atoms, 96 k-points): from 8 s (bands at 32 k-points) to 20 s (bands at 115 k-points) on 16 vCPUs (AMD EPYC), summing to 37 s.", "r²SCAN+SOC single point with band energies, 3 runs (6 atoms, 96 k-points): from 12 s (bands at 18 k-points) to 25 s (bands at 10 k-points) on 4 vCPUs, summing to 50 s.", "Gaussian-process model of a hybrid's correction to the bands, 4 runs: 2 s each on 4 vCPUs (AMD EPYC), summing to 8 s.", "HSE06+SOC single point with band energies, 3 runs (6 atoms, 50 k-points, light settings): from 22 s (bands at 20 k-points) to 29 s (bands at 28 k-points) on 16 vCPUs (AMD EPYC), summing to 78 s.", "BoltzTraP2, band interpolation and Boltzmann transport (6 atoms, 5 bands, 311 irreducible k-points): 10 s on 4 vCPUs (AMD EPYC).", "BoltzTraP2, band interpolation and search for valleys (6 atoms, 5 bands, 311 irreducible k-points): 7 s on 4 vCPUs (AMD EPYC).", "Together these used 36 vCPU-minutes."]}}